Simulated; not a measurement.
{"property": "formation energy and charge levels of a defect in a 2D semiconductor or insulator", "host": "monolayer GaSe (GaSe type)", "formula": "GaSe", "defect": "an interstitial of Ga inside the layer", "symbol": "Ga_i", "series": ["Interstitials in monolayer GaSe, with what is put in changing", "Monolayers with Ga as an interstitial, with the host changing"], "method": "Plane-wave PAW DFT in our DFT code, on a free-standing monolayer that repeats only in its plane, with no symmetry and no vibrations. r²SCAN+rVV10 made 86 rough relaxations in a cell of 48 sites at one k-point, from different sites, remade bonds, random moves and net spins, and from the lowest neutral shapes among 120 relaxations in the learned potential PET-MAD and in another. r²SCAN+rVV10 relaxed the lowest few at each charge in the main cell of 144 sites at Γ, and HSE06, which has no dispersion here, relaxed the lowest few of those, and each charge's shape at the next. r²SCAN+rVV10 also tried HSE06's lowest. rev-vdW-DF2 relaxed only r²SCAN+rVV10's lowest, or failing that HSE06's. Each of these three functionals has its own lattice, which is held. Forces were brought under 0.025 eV/Å. The charges from −2 to +2 were tried. The screened hybrid is a single point on HSE06's structure. It is r²SCAN with a share of exact exchange that follows the sheet's calculated screening, from 13% at short range to 100% at long range. Spin–orbit coupling is only in the values that name it, which are single points with any moment along the normal. Each listed charge's lowest state in the main cell was tested by our DFT code's search for lower electronic states. A charged cell is corrected to a lone defect by our own form of the dielectric-slab correction (after Komsa and others, Phys. Rev. X 4, 031044), with r²SCAN+rVV10's static polarisabilities and the far atoms' potentials.", "lab_check_and_known_error": "This kind missed its lab check for levels, sites and ionisation energies, and passed it for the type of doping. The levels were measured by tunnelling in Mo and W dichalcogenides on substrates, while these sheets are free, and are themselves uncertain by 0.1 to 0.35 eV. With spin–orbit shifts added, HSE06's one-electron levels missed 21 measured depths by 0.30 eV on average (14% of the gap, against a mark of 10%), mostly by being shallower, and ordered 87% of clearly different pairs rightly. Its charge transition levels missed 12 by 0.29 eV (15%), the screened hybrid's by 0.27 (14%), and both ordered only 55% rightly. HSE06 had the measured type of doping in 24 of 26 cases, and the site, shape or spin in 10 of 14, some of them measured on thicker crystals, and two hosts' ionisation energies missed by 3% on average. Before doubtful measurements were set aside those were 25 of 29, 10 of 15 and, for three hosts, 6%. No formation energy was checked against a measurement. In r²SCAN+rVV10, and mostly in Mo and W dichalcogenides, a cell about twice as large moved formation energies and levels by 0.02 eV on average (under 1% of the mean energy or gap), though a shallow carrier's can move by 0.2. In that functional VASP repeated 49 formation energies to 0.02 eV on average (0.7% of their mean size), and 99 levels to under 0.01 eV (0.3% of the gap). In 59 cases from across this kind, a search with three times the starts found an HSE06 state that was over 0.1 eV lower (4% of a typical gap) at 10 of 195 charges, by up to 0.85 eV, though at none in a Mo or W dichalcogenide.", "definitions": "A defect counts as named while its guests stay near their sites and no other atom leaves its own by most of a bond. Other defects of the same atoms, such as swaps, weren't searched in full. Charge transition levels are thermodynamic, between the lowest shapes and spins found at each charge, and include the weakly screened energy of charging a sheet in vacuum. Of the band gaps, only the screened hybrid's and G₀W₀'s have that energy too, so a level just beyond another method's edge (a negative depth) can be inside a free sheet's gap. The screened hybrid's depths can be a few tenths of an eV too large, as its gap is mostly wider than G₀W₀'s and lacks spin–orbit coupling. A substrate or a dielectric would narrow the gap, and make donors and acceptors shallower. A carrier spreads over the cell if its mean weight on the outer half of the atoms is over 60% of that on all. A charge that is only such a carrier isn't counted, and a method that doesn't hold a charge has no value for its levels. A defect that is positive at mid-gap acts as a donor, and one that is negative as an acceptor, while a neutral one may still be a deep trap. There two charges are given where a level lies within 0.1 eV, and a neutral defect's spread carrier counts as given up. The screening length is 2π times the in-plane polarisability. One-electron levels are Kohn–Sham eigenvalues above that method's valence band, aligned by the far atoms with no charge correction. They're among the ten bands on either side of the last filled one, less those that spread over the cell. Without spin or spin–orbit coupling each holds two electrons. HSE06's solid reservoirs have r²SCAN+rVV10's cells, which are scaled to its own minimum unless they hold layers, chains or molecules. In a limit that is rich in one of the host's elements, the monolayer sets the other's, and no further compound is considered. A method in which the monolayer is unstable against its elements has no such limits. Heights count from the bent sheet, and nearest atoms are in Å from the defect's middle, with z along the normal. Moments are Hirshfeld's. A small v is a vacancy.", "notes": ["In HSE06 and r²SCAN+rVV10 neutral Ga_i is metastable, since the same atoms are lower as another defect, which is described at the end. No barrier between them was calculated, and no other neutral value is of that form.", "In HSE06 the level to the charge +2 lies well inside the valence band, and isn't listed.", "In r²SCAN+rVV10 the level to the charge -2 lies well inside the conduction band, and isn't listed."], "host_values": {"lattice_constants_Å": {"HSE06": [3.776], "r²SCAN+rVV10": [3.751], "rev-vdW-DF2": [3.793]}, "bonds_in_HSE06_Å": {"Ga–Ga": [2.46], "Ga–Se": [2.47]}, "band_gap_eV": {"HSE06": 2.85, "screened hybrid": 3.74, "r²SCAN+rVV10": 2.59, "rev-vdW-DF2": 1.86, "r²SCAN+rVV10 with spin–orbit coupling": 2.57, "G₀W₀ from r²SCAN, on HSE06's structure": 3.68}, "valence_band_from_the_vacuum_eV": {"HSE06": -6.31, "screened hybrid": -6.79, "r²SCAN+rVV10": -6.08, "rev-vdW-DF2": -6.02, "r²SCAN+rVV10 with spin–orbit coupling": -6.06}, "static_screening_length_in_r²SCAN+rVV10_Å": 37.5, "carriers_trapped_by_the_perfect_sheet": {"about": "In the same cells and methods, the sheet with no defect was searched for a pair of holes or of electrons that traps itself, from joined atoms and broken bonds, and in HSE06 for a single carrier, from a few distortions. A positive depth means that they are lower trapped than in the band, and a negative one that the state is metastable. No barrier to trapping was calculated, and none of this was checked against a measurement.", "states": [{"carriers": "two electrons", "structure_in_HSE06": "One Ga lies 0.44 Å inwards and 0.91 Å sideways from a site of Ga, with 2 Ga at 2.42 and 2.65 Å and 2 Se at 2.49 Å. From it, that site's other neighbours are 1 Se at 3.48 Å. One Ga lies 0.45 Å inwards and 0.92 Å sideways from a site of Ga, with 2 Ga at 2.42 and 2.65 Å and 2 Se at 2.48 and 2.50 Å. From it, that site's other neighbours are 1 Se at 3.50 Å. Those two sites are 4.51 Å apart.", "transition": "(0/-2)", "below_the_conduction_band_eV": {"HSE06": -0.55, "screened hybrid": -0.11, "r²SCAN+rVV10": -0.57}}, {"carriers": "a hole", "structure_in_HSE06": "No bond is made or broken. The largest moment is 0.08 μB, on Se.", "transition": "(+1/0)", "above_the_valence_band_eV": {"HSE06": -0.27, "screened hybrid": 0.17}}, {"carriers": "two holes", "structure_in_HSE06": "Of the host's atoms, these have drawn apart: Ga–Ga from 2.46 to 4.26 Å.", "transition": "(+2/0)", "above_the_valence_band_eV": {"HSE06": -0.57, "screened hybrid": -0.21, "r²SCAN+rVV10": -0.91}}]}, "formation_energy_eV_per_formula_unit": {"HSE06": -1.42, "r²SCAN+rVV10": -1.26, "rev-vdW-DF2": -1.06}}, "formation_energy_when_neutral_eV": {"caution": "Some of these results are doubtful; see the notes after them.", "from solid Ga (Cmce)": {"HSE06": 2.81, "r²SCAN+rVV10": 2.82, "rev-vdW-DF2": 2.41}, "Ga-rich": {"HSE06": 2.81, "r²SCAN+rVV10": 2.82, "rev-vdW-DF2": 2.41}, "Se-rich": {"HSE06": 4.23, "r²SCAN+rVV10": 4.08, "rev-vdW-DF2": 3.47}, "notes_on_the_results": {"caution": ["At the charge 0 the same atoms were 0.8 eV lower as another defect, in HSE06, which isn't counted."]}}, "energy_released_as_the_free_neutral_atom_joins_the_sheet_eV": {"HSE06": -0.17, "r²SCAN+rVV10": 0.21, "rev-vdW-DF2": 0.25}, "charge_with_the_Fermi_level_at_mid_gap": {"HSE06": "+1", "screened hybrid": "+1", "r²SCAN+rVV10": "+1 or 0", "rev-vdW-DF2": "+1"}, "charges_stable_within_the_gap": {"HSE06": [1, 0, -1], "screened hybrid": [1, 0, -1]}, "charge_transition_levels": [{"transition": "(+1/0)", "caution": "Some of these results are doubtful; see the notes after them.", "from_the_vacuum_eV": {"HSE06": -4.7, "screened hybrid": -4.8, "r²SCAN+rVV10": -4.76, "rev-vdW-DF2": -4.82, "r²SCAN+rVV10 with spin–orbit coupling": -4.76}, "above_the_valence_band_eV": {"HSE06": 1.61, "screened hybrid": 1.99, "r²SCAN+rVV10": 1.32, "rev-vdW-DF2": 1.19, "r²SCAN+rVV10 with spin–orbit coupling": 1.3}, "below_the_conduction_band_eV": {"HSE06": 1.23, "screened hybrid": 1.75, "r²SCAN+rVV10": 1.27, "rev-vdW-DF2": 0.67, "r²SCAN+rVV10 with spin–orbit coupling": 1.27}, "notes_on_the_results": {"caution": ["At the charge 0 the same atoms were 0.8 eV lower as another defect, in HSE06, which isn't counted."]}}, {"transition": "(0/-1)", "caution": "Some of these results are doubtful; see the notes after them.", "from_the_vacuum_eV": {"HSE06": -4.37, "screened hybrid": -4.41, "r²SCAN+rVV10": -4.37, "rev-vdW-DF2": -4.55, "r²SCAN+rVV10 with spin–orbit coupling": -4.37}, "above_the_valence_band_eV": {"HSE06": 1.94, "screened hybrid": 2.39, "r²SCAN+rVV10": 1.71, "rev-vdW-DF2": 1.47, "r²SCAN+rVV10 with spin–orbit coupling": 1.68}, "below_the_conduction_band_eV": {"HSE06": 0.91, "screened hybrid": 1.35, "r²SCAN+rVV10": 0.88, "rev-vdW-DF2": 0.4, "r²SCAN+rVV10 with spin–orbit coupling": 0.89}, "notes_on_the_results": {"caution": ["At the charge 0 the same atoms were 0.8 eV lower as another defect, in HSE06, which isn't counted."]}}], "agreement_of_the_methods": "HSE06, r²SCAN+rVV10 and rev-vdW-DF2 agree on the sign of the formation energy from the elements, and span 0.41 eV, or 15% of the largest. HSE06, screened hybrid, r²SCAN+rVV10 and rev-vdW-DF2 agree on its charge at mid-gap, though a level lies close to there. From the vacuum, the 4 functionals' (+1/0) levels span 0.12 eV, or 4% of HSE06's gap. From the vacuum, the 4 functionals' (0/-1) levels span 0.18 eV, or 6% of HSE06's gap.", "states": [{"charge": 1, "method": "HSE06", "net_spin_μB": 0, "structure": "One Ga lies in the sheet's middle plane, in a hollow, with 6 Ga at 2.70 Å.", "Bader_charges_e": ["Ga +0.41"], "one_electron_levels_in_the_gap_eV": {"HSE06": ["2.76 (×2): empty, 62% on Ga, 38% on Se"], "r²SCAN+rVV10 with spin–orbit coupling": ["2.33 (×4): empty", "2.40 (×2): empty"]}, "charge_correction_eV": 0.73, "nearest_atoms": ["Ga 0.00 0.00 -0.01", "Ga -2.06 -1.18 -1.28", "Ga 2.06 -1.18 -1.28", "Ga 2.06 -1.18 1.27", "Ga -2.06 -1.18 1.27", "Ga 0.00 2.38 -1.27", "Ga 0.00 2.38 1.28", "Se 0.00 -2.19 -2.31", "Se 1.90 1.10 -2.31", "Se -1.90 1.10 -2.31", "Se 0.00 -2.19 2.31", "Se 1.90 1.10 2.31", "Se -1.90 1.10 2.31"]}, {"charge": 0, "method": "HSE06", "net_spin_μB": 1, "structure": "One Ga lies 0.68 Å from the sheet's middle plane, in a hollow, with 2 Se at 2.49 and 2.67 Å and 3 Ga at 2.58, 2.71 and 2.78 Å. One Ga lies 0.64 Å from the sheet's middle plane, in a hollow, with 2 Se at 2.50 and 2.72 Å and 4 Ga at 2.60, 2.71, 2.76 and 2.90 Å. A site of Ga is empty, and around it Ga–Se is 4.36 and 4.55 (×2) Å, against 4.22 Å in the perfect sheet and Se–Se is 3.83 (×2) and 4.03 Å, against 3.78 Å in the perfect sheet.", "largest_moments_μB": ["Ga 0.19", "Ga 0.16", "Ga 0.06"], "Bader_charges_e": ["Ga +0.38", "Ga +0.37"], "one_electron_levels_in_the_gap_eV": {"HSE06": ["0.23: up, filled, 52% on Se, 48% on Ga", "1.13: up, filled, 65% on Ga, 35% on Se", "0.43: down, filled, 50% on Ga, 50% on Se", "1.79: down, empty, 66% on Ga, 34% on Se"], "r²SCAN+rVV10 with spin–orbit coupling": ["0.19: filled", "0.36: filled", "0.97: filled", "1.42: empty"]}, "nearest_atoms": ["Ga 0.53 -1.25 -0.66", "Ga -0.85 1.09 -0.62", "Se -1.56 -0.93 -2.30", "Se 2.28 -1.03 -2.42", "Se 0.26 2.45 -2.41", "Ga 0.30 0.12 1.51", "Ga -1.63 3.65 -1.32", "Ga 2.35 -3.26 -1.30", "Ga -3.53 0.17 -1.21", "Ga -1.60 -3.18 -1.21", "Ga -1.59 3.45 1.17", "Ga 2.21 -3.13 1.19", "Ga -3.48 0.17 1.24", "Ga -1.57 -3.14 1.25", "Se -3.49 2.38 -2.38", "Se 0.33 -4.25 -2.38", "Se 0.31 2.42 2.43", "Se 2.28 -0.99 2.46", "Ga 4.08 0.12 -1.23", "Ga 2.16 3.44 -1.23", "Se -1.66 -0.98 2.47"]}, {"charge": -1, "method": "HSE06", "net_spin_μB": 0, "structure": "One Ga lies 0.58 Å from the sheet's middle plane, in a hollow, with 2 Se at 2.55 and 2.70 Å and 4 Ga at 2.55, 2.79 (×2) and 2.83 Å. One Ga lies 0.57 Å from the sheet's middle plane, in a hollow, with 2 Se at 2.55 and 2.71 Å and 4 Ga at 2.55, 2.79 (×2) and 2.83 Å. A site of Ga is empty, and around it Ga–Se is 4.36 and 4.47 (×2) Å, against 4.22 Å in the perfect sheet and Se–Se is 3.79 (×2) and 4.00 Å, against 3.78 Å in the perfect sheet.", "Bader_charges_e": ["Ga +0.31", "Ga +0.30"], "one_electron_levels_in_the_gap_eV": {"HSE06": ["0.02: filled, 64% on Se, 36% on Ga", "0.50: filled, 51% on Se, 49% on Ga", "1.42: filled, 64% on Ga, 36% on Se"], "r²SCAN+rVV10 with spin–orbit coupling": ["0.01 (×2): filled", "0.46 (×2): filled", "1.27 (×2): filled"]}, "charge_correction_eV": 0.72, "nearest_atoms": ["Ga 0.53 -1.31 -0.55", "Ga -0.87 1.11 -0.54", "Se -1.51 -0.88 -2.27", "Se 0.27 2.47 -2.37", "Se 2.28 -1.00 -2.37", "Ga 0.39 0.22 1.49", "Ga 2.40 -3.23 -1.32", "Ga -1.60 3.69 -1.31", "Ga -3.48 0.24 -1.20", "Ga -1.54 -3.13 -1.20", "Ga 2.22 -3.09 1.15", "Ga -1.57 3.47 1.15", "Ga -3.42 0.23 1.24", "Ga -1.52 -3.08 1.24", "Se 0.37 -4.23 -2.38", "Se -3.48 2.44 -2.38", "Se 0.32 2.51 2.48", "Se 2.33 -0.98 2.48", "Se -1.60 -0.92 2.46", "Ga 4.08 0.14 -1.21", "Ga 2.16 3.46 -1.21"]}], "lowest_neutral_shapes_of_the_search": [{"method": "r²SCAN+rVV10, roughly, in the small cell", "above_the_lowest_eV": 0.0, "net_spin_μB": 1, "structure": "One Ga lies 0.66 Å from the sheet's middle plane, in a hollow, with 2 Se at 2.48 and 2.67 Å and 4 Ga at 2.55, 2.68, 2.73 and 2.90 Å. One Ga lies 0.64 Å from the sheet's middle plane, in a hollow, with 2 Se at 2.49 and 2.70 Å and 4 Ga at 2.55, 2.68, 2.73 and 2.89 Å. A site of Ga is empty, and around it Ga–Se is 4.33 and 4.51 (×2) Å, against 4.19 Å in the perfect sheet and Se–Se is 3.77 (×2) and 3.92 Å, against 3.75 Å in the perfect sheet."}, {"method": "r²SCAN+rVV10, roughly, in the small cell", "above_the_lowest_eV": 0.49, "net_spin_μB": 1, "structure": "One Ga lies in the sheet's middle plane, with 6 Ga at 2.45 (×2), 2.75 and 2.79 (×3) Å. Of the host's atoms, these have drawn apart: Ga–Ga from 2.43 to 3.00 Å."}, {"method": "r²SCAN+rVV10, roughly, in the small cell", "above_the_lowest_eV": 0.52, "net_spin_μB": 1, "structure": "One Ga lies 0.72 Å outwards and 0.74 Å sideways from a site of Ga, with 1 Ga at 2.33 Å and 2 Se at 2.40 and 2.45 Å. From it, that site's other neighbours are 1 Se at 2.92 Å and 1 Ga at 3.95 Å. One Ga lies 0.89 Å inwards and 1.07 Å sideways from a site of Ga, with 3 Ga at 2.33, 2.35 and 2.91 Å and 1 Se at 2.62 Å. The sheet bends by 0.2 Å across the cell."}, {"method": "r²SCAN+rVV10, roughly, in the small cell", "above_the_lowest_eV": 0.53, "net_spin_μB": 1, "structure": "One Ga lies in the sheet's middle plane, bridging two atoms, with 2 Ga at 2.32 Å. Of the host's atoms, these have drawn apart: Ga–Ga from 2.43 to 4.16 Å."}], "the_same_neutral_atoms_as_another_defect": {"lower_by_eV": {"HSE06": 0.75, "r²SCAN+rVV10": 0.61}, "method": "HSE06", "net_spin_μB": 1, "structure": "One Ga lies 2.05 Å beyond the sheet's outer plane of atoms, in a hollow, with 3 Se at 2.93 and 2.95 (×2) Å."}, "run_times": ["r²SCAN+rVV10 single point in our DFT code (48 atoms): 17 s on 4 vCPUs (AMD EPYC).", "r²SCAN+rVV10 rough relaxations of the search, up to eight in turn, in our DFT code, 17 runs (49 atoms): 87 to 2,465 s each on 4 vCPUs (AMD EPYC, Intel Xeon).", "relaxations with a learned potential, and not DFT (49 atoms): 10 s on one shared H100.", "relaxations with the learned potential PET-MAD, and not DFT (49 atoms): 127 s on 16 vCPUs (AMD EPYC).", "r²SCAN+rVV10 single point in our DFT code, 6 runs (144 to 145 atoms): 63 to 175 s each on 16 vCPUs (AMD EPYC).", "r²SCAN+rVV10 relaxation in our DFT code, 9 runs (145 atoms): 128 to 916 s each on 16 vCPUs (AMD EPYC, Intel Xeon).", "HSE06 single point in our DFT code (144 atoms): 14 s on one H200.", "HSE06 relaxation in our DFT code (145 atoms): 621 s on 16 vCPUs (Intel Xeon).", "HSE06 relaxation in our DFT code, 8 runs (145 atoms): 13 to 48 s each on one H200.", "r²SCAN+rVV10 search for a lower electronic state in our DFT code, 5 runs (145 atoms): 274 to 496 s each on 16 vCPUs (AMD EPYC, Intel Xeon).", "HSE06 search for a lower electronic state in our DFT code, 4 runs (145 atoms): 38 to 52 s each on one H200.", "HSE06 search for a lower electronic state in our DFT code (145 atoms): 43 s on one H100.", "screened hybrid single point in our DFT code (144 atoms): 48 s on one H200.", "screened hybrid single point with a search for a lower electronic state in our DFT code (145 atoms): 139 s on one H100.", "rev-vdW-DF2 single point in our DFT code (144 atoms): 47 s on 16 vCPUs (AMD EPYC).", "rev-vdW-DF2 relaxation with a search for a lower electronic state in our DFT code, 4 runs (145 atoms): 116 to 348 s each on 16 vCPUs (AMD EPYC).", "r²SCAN+rVV10 spin–orbit single point in our DFT code (144 atoms): 16 s on one H200.", "r²SCAN+rVV10 spin–orbit single point with a search for a lower electronic state in our DFT code (145 atoms): 48 s on one H100.", "screened hybrid single point with a search for a lower electronic state in our DFT code, 3 runs (145 atoms): 64 to 130 s each on one H200.", "r²SCAN+rVV10 spin–orbit single point with a search for a lower electronic state in our DFT code, 3 runs (145 atoms): 15 to 45 s each on one H200."]}